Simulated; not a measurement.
{"formula": "YNiZn4", "space_group": "Pmma", "property": "Bader charges", "method": {"name": "r²SCAN, with Bader's analysis of the density", "program": "our DFT code", "known_error": "In our tests on over 100 crystals, our DFT code's and VASP's mean charges of an element differed by 0.01 e in the median, and by about 0.3 e at most, in perchlorates, where our DFT code's match a calculation with all the electrons."}, "notes": ["Sites are numbered by element in the order of the structure's list, and are given only where an element's atoms differ by 0.05 e or more.", "A Bader charge is not an oxidation state: in a salt it's usually smaller, and in an alloy it also counts how the atoms share the space.", "Our own script averages the atoms' charges, and gives any maximum of the density on a bond between two like atoms of a non-metal or metalloid to those atoms.", "Electrons between the atoms, as in an electride, count as an atom's unless the density has a maximum there."], "caution": "The crystal's structure or ground state is in some doubt; see the notes after the results.", "values": {"mean_charges_e": {"Y": 1.63, "Ni": -0.73, "Zn": -0.22}, "charges_of_unlike_sites_e": {"Zn1": -0.06, "Zn2": -0.19, "Zn3": -0.32}, "mean_basin_volumes_Å3": {"Y": 16.0, "Ni": 15.0, "Zn": 16.5}}, "structure": {"cell": {"a": 7.178, "b": 4.036, "c": 6.697}, "sites": [["Y", "2e", 0.25, 0, 0.3864], ["Ni", "2e", 0.25, 0, 0.7849], ["Zn", "2a", 0, 0, 0], ["Zn", "2f", 0.25, 0.5, 0.0379], ["Zn", "4j", 0.0635, 0.5, 0.6924]], "relaxed_in": "r²SCAN", "starting_structure": "a calculated one from the Alexandria database"}, "ground_state": {"method": "r²SCAN", "program": "our DFT code", "energy_above_hull_meV_per_atom": 47, "magnetic_order": "none"}, "notes_on_the_results": {"notes": ["The remaining notes are on the crystal's structure and ground state.", "Another structure of this formula, one built by analogy with a form of CeNiZn₄, in space group P-6m2, lies 41 meV per atom below the crystal."]}, "run_times": {"this_property": ["Our DFT code, r²SCAN single point with Bader charges (12 atoms, 450 k-points): 74 s on 4 vCPUs (Intel Xeon)."]}}